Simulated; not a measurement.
{"material": "amorphous SiO₂/largely crystalline HfO₂ with an oxide layer of 50% W and 50% Zr", "family": "dipole layers between amorphous silica and largely crystalline hafnia", "design": {"dopant": "W", "codopant": "Zr", "share": 50}, "added_cations_1e14_per_cm2": {"W": 3.63, "Zr": 3.63}, "method": "Learned potentials made this structure. NEP89 quenched the two films, and PET-MAD relaxed them, and then, with every mass set to 25 u, melted the middle of the stack at 5000 K, held it at 3200 K for 4.5 ps, cooled it to 1400 K in 9 ps and then to 100 K, and relaxed it. r²SCAN at 500 eV (PAW, Γ point, dipole correction) then relaxed it for up to 12 steps, towards 0.12 eV/Å. Atoms tagged 0 stayed where the potentials put them, and those tagged 2 moved as one body. The undoped stacks' and crystalline oxides' values were calculated beforehand in the DFT code, with the same PAW files. A threshold shift is the vacuum step of a blank, which is the same stack with a layer of HfO₂, less this stack's.", "check_against_measurements": "This method missed its check: for six elements, differences between mean shifts were 0.32 V off, where 0.25 was allowed and predicting no change gives 0.44. That supports a large change's direction, and not its size. The other quantities are unchecked. No measured shift was compared for W. No measured shift was compared for Zr.", "limits": "There is no silicon channel, gate metal or fixed charge, and the layer was put at the interface by hand. The potentials have no explicit long-range electrostatics. PET-MAD's energies favour large dipoles more than r²SCAN's do, so it probably exaggerates differences between layers. The slab's free faces can set its gap. The melt's height is fixed by an assumed volume for each oxide, which the added thickness mostly repeats.", "note": "This is one small glass. Its step scatters from glass to glass by 0.6 to 1.2 V, depending on the layer, so only the mean of many is a prediction. A state's shares are as the DFT code divides it among the atoms, and another division would give other shares.", "zero_of_the_shifts": "The blank only adds HfO₂ to HfO₂, which should shift nothing, yet its vacuum step lies 0.26 ± 0.05 V from that of the stack with no layer, for an unknown cause. So the zero of these shifts is unsure by about that much, and those from the blank were mostly more negative than the measured ones. This layer's mean shift is negative from the blank and positive from the stack with no layer, so the calculation doesn't show which way it moves a threshold.", "threshold_shift_of_all_cells_V": {"mean": -0.053, "standard_error": 0.065, "cells": 128, "mean_from_the_stack_with_no_layer": 0.211}, "r2SCAN": {"vacuum_step_hafnia_less_silica_eV": -1.433, "slab_gap_eV": 2.937, "highest_filled_state_shares": {"O": 0.95, "Si": 0.0, "Hf": 0.05, "Zr": 0.0, "W": 0.0}, "lowest_empty_state_shares": {"O": 0.38, "Si": 0.0, "Hf": 0.05, "Zr": 0.01, "W": 0.55}, "threshold_shift_V": -0.185, "largest_force_left_eV_per_angstrom": 0.072, "dopants": {"W": {"effective_coordination_number": 4.36, "oxygen_bond_angstrom": 1.836, "share_of_its_oxygens_on_Si": 0.2, "share_of_its_oxygens_on_Hf": 0.5}, "Zr": {"effective_coordination_number": 5.6, "oxygen_bond_angstrom": 2.103, "share_of_its_oxygens_on_Si": 0.18, "share_of_its_oxygens_on_Hf": 0.64}}, "Si_O_Si_bridges": 43, "oxygens_on_one_Si": 10, "O_O_bonds": 0}, "structure_from_the_learned_potentials": {"cell_angstrom": [10.5, 10.5, 30.0], "elements": "O O O O O O Si Si O Si Si O Si Si O O O Si O O O O O Si O Si O O O O O O Si O O Si Si Si O Si O O O O Si O O O Si O O Si Si Si O Si O O O Si O Si O O O Si O O O Si O O O Hf O Hf O O Hf O O O O O Hf Hf O O O O O O Hf O Hf O O O O Hf O O O O O O Hf Hf Hf Hf O O Hf O O O Hf Hf O O O Hf O O O Hf Hf Hf O Hf O O O Hf Hf O O Hf O O O O O Hf Zr O O O O O Zr O O O O O O Zr O Zr O O O O W O W W W O O O", "tags": "0100101101011100000011111000011001011101100101010000111000100011111111112112211222121222121121121111222111121211222221222121222221211211121121111111111111111111111111111111", "positions_angstrom": [[6.141, 8.973, 7.466], [10.351, 4.614, 11.602], [9.391, 1.949, 9.226], [10.166, 5.298, 6.42], [0.708, 7.773, 10.1], [6.963, 2.756, 8.579], [8.342, 3.219, 9.371], [1.715, 8.481, 14.316], [1.742, 6.793, 5.648], [4.119, 8.608, 10.61], [8.683, 5.002, 7.026], [8.947, 0.187, 11.313], [8.869, 4.35, 12.157], [1.361, 1.116, 14.478], [5.403, 3.307, 6.621], [3.148, 7.397, 7.825], [1.824, 9.548, 8.149], [3.17, 6.574, 6.42], [3.683, 3.306, 8.599], [4.172, 9.455, 9.215], [5.187, 8.973, 11.758], [8.283, 5.771, 12.581], [7.801, 8.298, 12.032], [3.565, 3.384, 10.249], [4.235, 7.052, 10.23], [0.199, 6.823, 6.17], [8.494, 9.266, 6.742], [4.538, 7.1, 5.692], [6.724, 8.22, 5.171], [3.821, 1.986, 11.075], [1.629, 4.441, 13.498], [7.877, 6.436, 6.805], [0.592, 8.653, 8.736], [2.111, 3.83, 10.797], [10.077, 9.801, 9.219], [9.041, 0.4, 9.704], [1.502, 7.777, 11.511], [5.441, 9.912, 13.055], [7.638, 0.006, 8.98], [7.105, 6.825, 12.254], [9.744, 3.564, 16.698], [3.407, 5.007, 6.672], [8.854, 4.558, 8.6], [1.982, 6.256, 11.712], [5.357, 8.448, 6.109], [5.811, 9.213, 14.539], [4.016, 9.436, 6.451], [1.903, 1.539, 12.997], [8.147, 7.855, 5.96], [7.968, 3.675, 6.341], [6.979, 1.038, 6.633], [7.304, 10.127, 7.454], [3.482, 1.729, 12.643], [5.234, 5.805, 10.074], [6.788, 0.217, 12.695], [4.506, 4.257, 7.587], [0.11, 7.644, 7.572], [5.345, 5.358, 8.501], [6.025, 6.743, 13.461], [3.329, 9.028, 7.9], [9.567, 7.525, 5.192], [6.842, 2.643, 6.969], [8.123, 3.562, 10.937], [4.199, 0.405, 13.208], [2.682, 8.858, 11.281], [8.162, 9.834, 12.446], [4.631, 4.482, 10.79], [1.592, 10.062, 14.704], [6.584, 6.3, 10.786], [1.408, 4.771, 11.915], [0.858, 8.24, 12.932], [8.986, 3.498, 13.564], [10.321, 3.636, 24.827], [1.572, 6.784, 20.703], [3.632, 2.778, 20.534], [10.319, 10.326, 23.302], [5.07, 9.208, 23.015], [6.915, 5.351, 21.105], [3.259, 4.128, 19.23], [5.069, 6.486, 22.816], [5.07, 3.956, 23.005], [6.818, 3.637, 24.825], [1.571, 8.28, 18.924], [8.569, 9.211, 23.009], [5.011, 1.475, 20.85], [6.82, 5.075, 23.296], [10.322, 6.442, 24.767], [10.317, 1.193, 24.779], [6.733, 2.622, 20.89], [1.569, 9.206, 23.01], [0.386, 0.81, 17.142], [10.227, 5.359, 20.738], [1.569, 7.734, 24.399], [3.254, 7.874, 20.862], [2.645, 3.952, 15.052], [8.57, 3.961, 23.013], [3.491, 2.643, 17.743], [1.238, 3.025, 18.749], [6.642, 7.164, 16.641], [3.368, 9.447, 19.495], [5.077, 1.235, 22.818], [8.57, 6.489, 22.813], [3.317, 8.882, 24.829], [6.869, 0.071, 21.098], [10.31, 7.943, 20.878], [6.812, 7.87, 20.845], [1.784, 6.866, 17.181], [1.57, 2.487, 24.404], [8.518, 6.774, 20.633], [5.069, 7.735, 24.402], [3.228, 0.126, 17.528], [1.756, 5.561, 19.065], [10.322, 5.073, 23.296], [3.32, 6.44, 24.771], [1.574, 6.483, 22.813], [10.318, 8.884, 24.826], [3.32, 10.32, 23.301], [6.796, 9.398, 19.351], [6.819, 6.443, 24.77], [6.82, 8.884, 24.828], [8.571, 1.241, 22.818], [10.258, 9.49, 19.55], [1.572, 3.954, 23.009], [3.573, 10.467, 21.185], [3.321, 3.634, 24.826], [3.321, 5.072, 23.296], [8.569, 7.739, 24.398], [5.071, 2.489, 24.4], [3.322, 1.192, 24.77], [8.486, 1.435, 20.699], [1.566, 1.234, 22.821], [10.233, 6.334, 17.779], [1.987, 4.983, 16.538], [6.82, 10.326, 23.303], [6.906, 4.038, 19.438], [10.075, 0.132, 21.151], [1.556, 0.336, 19.405], [8.57, 2.488, 24.404], [2.15, 2.041, 15.609], [8.103, 1.322, 15.813], [6.824, 1.194, 24.778], [7.277, 3.762, 15.498], [6.472, 10.105, 17.273], [10.271, 4.52, 18.784], [5.033, 6.718, 20.635], [10.358, 1.7, 14.636], [3.682, 7.224, 16.748], [8.782, 5.964, 15.622], [8.126, 5.585, 18.7], [8.893, 3.16, 19.581], [4.883, 7.262, 15.129], [6.157, 2.661, 18.215], [1.076, 7.688, 15.562], [8.568, 0.186, 19.129], [3.256, 5.372, 21.114], [5.032, 8.26, 19.17], [3.282, 8.005, 14.154], [5.125, 1.246, 17.324], [8.929, 8.583, 16.49], [7.646, 9.824, 15.576], [6.396, 3.427, 12.989], [3.934, 2.978, 13.603], [5.439, 1.872, 15.382], [5.093, 0.305, 19.226], [8.999, 2.794, 15.293], [8.546, 8.178, 19.041], [8.427, 6.879, 16.999], [5.726, 3.49, 14.547], [1.817, 1.377, 17.917], [8.791, 9.784, 13.929], [5.065, 5.131, 19.199], [4.584, 4.914, 15.101]]}, "structure_after_r2SCAN": {"cell_angstrom": [10.5, 10.5, 30.0], "elements": "O O O O O O Si Si O Si Si O Si Si O O O Si O O O O O Si O Si O O O O O O Si O O Si Si Si O Si O O O O Si O O O Si O O Si Si Si O Si O O O Si O Si O O O Si O O O Si O O O Hf O Hf O O Hf O O O O O Hf Hf O O O O O O Hf O Hf O O O O Hf O O O O O O Hf Hf Hf Hf O O Hf O O O Hf Hf O O O Hf O O O Hf Hf Hf O Hf O O O Hf Hf O O Hf O O O O O Hf Zr O O O O O Zr O O O O O O Zr O Zr O O O O W O W W W O O O", "tags": "0100101101011100000011111000011001011101100101010000111000100011111111112112211222121222121121121111222111121211222221222121222221211211121121111111111111111111111111111111", "positions_angstrom": [[6.141, 8.973, 7.466], [10.419, 4.57, 11.531], [9.391, 1.949, 9.226], [10.166, 5.298, 6.42], [0.707, 7.695, 10.034], [6.963, 2.756, 8.579], [8.346, 3.214, 9.348], [1.682, 8.438, 14.123], [1.742, 6.793, 5.648], [4.111, 8.58, 10.579], [8.683, 5.002, 7.026], [8.975, 0.244, 11.287], [8.917, 4.397, 12.052], [1.229, 1.048, 14.192], [5.403, 3.307, 6.621], [3.148, 7.397, 7.825], [1.824, 9.548, 8.149], [3.17, 6.574, 6.42], [3.683, 3.306, 8.599], [4.172, 9.455, 9.215], [5.189, 8.963, 11.693], [8.393, 5.852, 12.429], [7.798, 8.338, 11.86], [3.623, 3.359, 10.242], [4.236, 7.024, 10.224], [0.199, 6.823, 6.17], [8.494, 9.266, 6.742], [4.538, 7.1, 5.692], [6.724, 8.22, 5.171], [3.924, 1.937, 10.998], [1.635, 4.415, 13.532], [7.877, 6.436, 6.805], [0.592, 8.653, 8.736], [2.188, 3.749, 10.868], [10.077, 9.801, 9.219], [9.049, 0.409, 9.681], [1.505, 7.695, 11.426], [5.434, 9.931, 12.956], [7.638, 0.006, 8.98], [7.165, 6.85, 12.121], [9.785, 3.54, 16.429], [3.407, 5.007, 6.672], [8.854, 4.558, 8.6], [2.033, 6.199, 11.681], [5.357, 8.448, 6.109], [5.794, 9.2, 14.399], [4.016, 9.436, 6.451], [1.879, 1.492, 12.772], [8.147, 7.855, 5.96], [7.968, 3.675, 6.341], [6.979, 1.038, 6.633], [7.304, 10.127, 7.454], [3.474, 1.696, 12.536], [5.25, 5.793, 10.06], [6.773, 0.241, 12.576], [4.506, 4.257, 7.587], [0.11, 7.644, 7.572], [5.345, 5.358, 8.501], [6.08, 6.73, 13.316], [3.329, 9.028, 7.9], [9.567, 7.525, 5.192], [6.842, 2.643, 6.969], [8.126, 3.582, 10.896], [4.162, 0.376, 13.131], [2.659, 8.807, 11.221], [8.143, 9.851, 12.336], [4.67, 4.469, 10.786], [1.519, 10.015, 14.484], [6.632, 6.301, 10.678], [1.456, 4.722, 11.935], [0.778, 8.168, 12.787], [8.965, 3.547, 13.446], [10.233, 3.708, 24.461], [1.503, 6.855, 20.394], [3.58, 2.813, 19.894], [10.231, 10.398, 22.936], [4.981, 9.28, 22.649], [6.811, 5.401, 20.737], [3.22, 4.23, 18.637], [4.98, 6.558, 22.449], [4.982, 4.028, 22.639], [6.729, 3.709, 24.459], [1.516, 8.319, 18.576], [8.481, 9.283, 22.643], [4.915, 1.559, 20.476], [6.731, 5.147, 22.93], [10.234, 6.514, 24.401], [10.229, 1.265, 24.413], [6.641, 2.687, 20.534], [1.48, 9.278, 22.644], [0.248, 0.713, 16.899], [10.126, 5.393, 20.464], [1.48, 7.806, 24.033], [3.165, 7.955, 20.534], [2.701, 3.838, 15.048], [8.482, 4.033, 22.647], [3.436, 2.728, 17.131], [1.184, 3.024, 18.329], [6.716, 7.345, 16.321], [3.301, 9.51, 19.174], [4.989, 1.307, 22.452], [8.481, 6.561, 22.447], [3.228, 8.954, 24.463], [6.779, 0.136, 20.754], [10.24, 8.001, 20.498], [6.744, 7.919, 20.534], [1.795, 6.919, 16.979], [1.481, 2.559, 24.038], [8.441, 6.826, 20.3], [4.98, 7.807, 24.036], [3.175, 0.171, 17.189], [1.656, 5.575, 18.834], [10.233, 5.145, 22.93], [3.232, 6.512, 24.405], [1.486, 6.556, 22.447], [10.229, 8.956, 24.46], [3.231, 10.392, 22.935], [6.708, 9.412, 19.052], [6.73, 6.515, 24.404], [6.731, 8.956, 24.462], [8.482, 1.313, 22.452], [10.179, 9.562, 19.168], [1.483, 4.026, 22.643], [3.483, 10.56, 20.837], [3.232, 3.706, 24.46], [3.232, 5.144, 22.93], [8.48, 7.811, 24.032], [4.983, 2.561, 24.034], [3.234, 1.264, 24.404], [8.39, 1.47, 20.342], [1.477, 1.306, 22.455], [10.231, 6.296, 17.479], [2.259, 4.992, 16.552], [6.731, 10.399, 22.937], [6.818, 4.084, 19.09], [10.002, 0.197, 20.771], [1.516, 0.364, 19.05], [8.482, 2.56, 24.038], [1.94, 1.947, 15.389], [8.076, 1.267, 15.66], [6.736, 1.266, 24.412], [7.281, 3.746, 15.35], [6.402, 10.109, 17.018], [10.216, 4.529, 18.527], [4.939, 6.748, 20.289], [10.222, 1.587, 14.294], [3.675, 7.328, 16.54], [8.782, 6.001, 15.319], [8.098, 5.604, 18.366], [8.812, 3.19, 19.248], [4.872, 7.281, 14.924], [6.03, 2.698, 17.899], [1.051, 7.612, 15.346], [8.477, 0.225, 18.773], [3.241, 5.444, 20.754], [4.956, 8.294, 18.86], [3.251, 7.984, 13.945], [5.073, 1.24, 16.997], [9.084, 8.591, 16.297], [7.664, 9.725, 15.455], [6.382, 3.517, 12.814], [3.896, 2.949, 13.512], [5.518, 1.817, 15.08], [5.017, 0.333, 18.902], [8.966, 2.724, 15.099], [8.462, 8.202, 18.717], [8.474, 6.898, 16.722], [5.742, 3.503, 14.38], [1.719, 1.383, 17.522], [8.771, 9.737, 13.805], [5.012, 5.215, 18.779], [4.605, 4.908, 14.967]]}, "run_times": ["melt and quench of 2 cells with the learned potential PET-MAD, 64 runs (172 atoms): 2,809 to 6,011 s each on 4 vCPUs (AMD EPYC, Intel Xeon).", "r²SCAN relaxation, 128 runs (172 atoms): 131 to 934 s each on 16 vCPUs (AMD EPYC, Intel Xeon).", "HSE06 single point, 4 runs (172 atoms): 763 to 1,164 s each on 16 vCPUs (Intel Xeon)."]}